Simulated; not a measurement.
{"formula": "V", "space_group": "Im-3m", "property": "the elastic constants, and the bulk, shear and Young's moduli", "method": {"name": "small strains, starting from the crystal as relaxed in revTPSS", "program": "VASP 6.6.1", "run_in": "revTPSS", "as_run": ["VASP strained the relaxed crystal, in revTPSS."], "in_general": "The cell is strained slightly along each independent direction, its atoms are relaxed, and the elastic constants are read from the stresses, in the ground state's own method and magnetic order. The moduli are Hill's means for a dense polycrystal at 0 K. They say how a perfect crystal gives at first, and nothing of when it yields or breaks. Our DFT code, VASP or ABINIT gives the forces and stresses, and our own scripts fit the constants to them. Outside our DFT code they also relax the atoms, and they correct VASP's stress for its cutoff."}, "notes": ["VASP strained the relaxed crystal, in revTPSS."], "structure": {"cell": {"a": 2.97}, "sites": [["V", "2a", 0, 0, 0]], "relaxed_in": "revTPSS", "starting_structure": "a measured one from the Crystallography Open Database"}, "values": {"bulk_modulus_in_GPa": 198, "shear_modulus_in_GPa": 35, "Young's_modulus_in_GPa": 100}, "notes_on_the_results": {"notes": ["Elastic constants in GPa (atoms relaxed under strains of about 2%): C₁₁ = 284, C₁₂ = 155, C₄₄ = 22.9.", "A polycrystal, by Hill's mean: bulk modulus 198 GPa, shear modulus 35.2 GPa, Young's modulus 99.6 GPa, Poisson's ratio 0.42."]}, "run_times": {"this_calculation": ["The learned potential PET-OMat, finite-difference Hessian to precondition DFT's relaxation, 2 runs (1 atom): 1 s each on 4 vCPUs (AMD EPYC).", "VASP, revTPSS relaxation in a fixed cell for the elastic constants, 2 runs (1 atom, 32×32×32 k-mesh, 1 step): 2.9 min each on 16 vCPUs.", "Together these used 94 vCPU-minutes."]}}